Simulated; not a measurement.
{"material": "AlN with B on 8.33% of the cation sites, as a (0001) film at +2% biaxial strain", "wanted": "its permittivity, stiffness and piezoelectric constants", "series": ["AlN with 4 X on cation sites, in a cell of 48 formula units, as a film at +2% strain: the element X changes", "AlN with n B on cation sites, in a cell of 48 formula units, as a film at +2% strain: the number n changes", "AlN with 4 B on cation sites, in a cell of 48 formula units, as a film: the strain changes", "Wurtzites with 4 B on cation sites, in a cell of 48 formula units, as a film at +2% strain: the host changes"], "method": "Plane-wave PAW DFT in our DFT code, at 0 K, in a neutral periodic cell of 48 formula units, Al44B4N48, with a smooth cutoff centred at 570 eV (510 in HSE06). Structures were searched with the learned potential PET-MAD, and relaxed on the forces of r²SCAN+rVV10. The cations are in one fixed quasi-random arrangement. The film is a bulk cell with no surfaces, whose plane is held at this strain from the same composition's stress-free wurtzite phase (positive is tensile). Its height is free. Values in r²SCAN, PBEsol and LDA are each relaxed again in that functional, on its own lattice. Gaps are between the last filled and the first empty level on four k-points that include Γ, after a search for lower electronic states, and HSE06's are on the r²SCAN+rVV10 structures. Optical permittivities and Born charges are by perturbation theory, on k-points that our DFT code refines. The ions' harmonic response, the stiffness and the Berry phases are by finite differences on the k-point (¼, ¼, ¼).", "definitions": "Permittivities are relative and at fixed strain, stiffnesses are at fixed field, and piezoelectric constants are the proper ones. All are those of one domain, with no part from moving walls, hopping defects or a change of phase. Axis 3 is c, from a cation to the anion that it bonds along c, and the tensors are averaged about it. d33f = e33/C33 and e31f = e31 − e33·C13/C33 are a clamped film's, kt² = e33²/(e33² + ε₀·ε33·C33), and the sound speed is the longitudinal one at open circuit. Stiffnesses are the slopes of the stress in the strained state, and C13 is that of σ3. The effective polar frequency is that at which one vibration with all the Born charges' strength would give the ions' part of the permittivity. The shifts are means along axis 3, for a field or a strain along it, and linearity is tested only there. Coordinations are Hoppe's effective ones.", "known_errors": ["Mean errors of r²SCAN+rVV10 against measurements at room temperature, with marks that were set beforehand: undoped wurtzites' stiffness, 5% on 15 values (mark 10%); undoped wurtzites' piezoelectric constants, 17% on 6 values (mark 20%); undoped wurtzites' static permittivity, 8% on 5 values (mark 15%); AlScN's stiffness, 5% on 14 values (mark 10%) and 8% on 6 changes with doping (mark 50%); AlScN's piezoelectric constants e, 10% on 11 values (mark 20%) and 22% on 2 changes with doping (mark 50%); AlScN's piezoelectric constants d, 13% on 7 values (mark 30%); d33 in wurtzite alloys other than AlScN, 57% on 4 values (mark 30%), which misses; their gain in d33, 37% on 6 changes with doping (mark 50%); AlN alloys' coupling, 36% on 7 values (mark 30%) and 65% on 2 changes with doping (mark 50%), which misses; AlN alloys' sound speed, 6% on 5 values (mark 7%) and 20% on 3 changes with doping (mark 50%); AlN alloys' static permittivity, 19% on 8 values (mark 20%); wurtzites' optical permittivity, 12% on 11 values (mark 10%) and 37% on 5 changes with doping (mark 50%), which misses.", "For AlN and its alloys alone, the sizes were off by these amounts: static permittivity −35 to +15% (9 values); constants e −13 to +24% (14 values); constants d −22 to +28% (9 values); coupling −4 to +94% (7 values); stiffness −16 to +14% (19 values); optical permittivity −6 to −3% (3 values).", "Most alloys' measured values are films' or resonators', and laboratories differ by up to about half, so that error may not all be the method's. Strained films, GaN's piezoelectric constants and hosts other than AlN, GaN and ZnO weren't checked against measurements.", "Against denser k-meshes, in three alloys, the semilocal permittivities, stiffnesses and e33 moved by 0.2% at most, and the shears' e by under 2%.", "In 8 polar cells VASP, along our DFT code's patterns of shifts, differed on average by 12.6% in the ions' part of ε33, 1.2% in e33 and 0.3% in C33.", "In 12 nitride alloys, the standard deviation between two or three quasi-random arrangements was 0 to 8% in e33, 1 to 12% in d33f and 0 to 5% in ε33."], "phases": {"wurtzite": {"static_permittivity_33": {"r²SCAN+rVV10": 9.93, "r²SCAN": 9.95, "PBEsol": 10.61, "LDA": 10.31}, "static_permittivity_11": {"r²SCAN+rVV10": 8.69, "r²SCAN": 8.75, "PBEsol": 9.08, "LDA": 8.82}, "optical_permittivity_33": {"r²SCAN+rVV10": 4.46, "r²SCAN": 4.45, "PBEsol": 4.86, "LDA": 4.76}, "optical_permittivity_11": {"r²SCAN+rVV10": 4.33, "r²SCAN": 4.32, "PBEsol": 4.69, "LDA": 4.59}, "e33_C_per_m2": {"r²SCAN+rVV10": 1.88, "r²SCAN": 1.82, "PBEsol": 2.0, "LDA": 2.07}, "e31_C_per_m2": {"r²SCAN+rVV10": -0.43, "r²SCAN": -0.4, "PBEsol": -0.5, "LDA": -0.53}, "e15_C_per_m2": {"r²SCAN+rVV10": -0.06, "r²SCAN": -0.04, "PBEsol": -0.13, "LDA": -0.15}, "d33f_pm_per_V": {"r²SCAN+rVV10": 5.55, "r²SCAN": 5.38, "PBEsol": 6.46, "LDA": 6.4}, "e31f_C_per_m2": {"r²SCAN+rVV10": -1.04, "r²SCAN": -0.98, "PBEsol": -1.21, "LDA": -1.27}, "thickness_coupling_kt2_percent": {"r²SCAN+rVV10": 10.6, "r²SCAN": 10.0, "PBEsol": 12.1, "LDA": 12.7}, "C33_GPa": {"r²SCAN+rVV10": 338, "r²SCAN": 339, "PBEsol": 310, "LDA": 323}, "C11_GPa": {"r²SCAN+rVV10": 381, "r²SCAN": 379, "PBEsol": 356, "LDA": 374}, "C12_GPa": {"r²SCAN+rVV10": 114, "r²SCAN": 111, "PBEsol": 112, "LDA": 119}, "C13_GPa": {"r²SCAN+rVV10": 111, "r²SCAN": 108, "PBEsol": 110, "LDA": 116}, "C44_GPa": {"r²SCAN+rVV10": 133, "r²SCAN": 133, "PBEsol": 123, "LDA": 128}, "sound_speed_along_c_km_per_s": {"r²SCAN+rVV10": 10.84, "r²SCAN": 10.84, "PBEsol": 10.5, "LDA": 10.64}, "gap_eV": {"r²SCAN+rVV10": 4.54, "r²SCAN": 4.56, "PBEsol": 3.79, "LDA": 4.07, "HSE06": 5.3}, "lattice_constants_A": {"r²SCAN+rVV10": [3.122, 4.848], "r²SCAN": [3.126, 4.855], "PBEsol": [3.131, 4.851], "LDA": [3.107, 4.813]}, "what_explains_them_in_r²SCAN+rVV10": {"c_over_a": 1.553, "mean_u": 0.3867, "least_and_most_buckling_of_a_column_A": [0.5, 0.69], "volume_per_cation_site_A3": 20.47, "density_g_per_cm3": 3.216, "by_element": {"Al": {"coordination": 4.0, "bond_A": 1.902, "bader_charge_e": 2.5, "born_charge_11_33_e": [2.54, 2.73], "shift_against_N_pm_per_MV_per_cm": 0.23, "shift_against_N_pm_per_percent_of_strain": 1.13}, "B": {"coordination": 3.9, "bond_A": 1.674, "bader_charge_e": 2.17, "born_charge_11_33_e": [2.4, 2.31], "shift_against_N_pm_per_MV_per_cm": 0.21, "shift_against_N_pm_per_percent_of_strain": -0.04}, "N": {"coordination": 3.8, "bond_A": 1.869, "bader_charge_e": -2.47, "born_charge_11_33_e": [-2.53, -2.7]}}, "mean_stress_in_the_plane_GPa": 9.2, "effective_polar_frequency_11_33_per_cm": [630, 599], "ions'_part_of_the_permittivity_33": {"linear": 5.47, "between fields of ±1 MV/cm": 5.46}, "with_the_ions_clamped": {"e33_C_per_m2": -0.34, "C33_GPa": 456}, "ions'_part_of_e33_C_per_m2": {"linear": 2.22, "between strains of ±0.5%": 2.22}}}}, "changes": {"from": "AlN with B on 8.33% of the cation sites, as a (0001) film at 0% biaxial strain", "the wurtzite phase's static permittivity along c": {"r²SCAN+rVV10": 0.32, "r²SCAN": 0.3, "PBEsol": 0.43, "LDA": 0.42, "methods_agree_on_the_sign": "yes"}, "the wurtzite phase's e33, in C/m²": {"r²SCAN+rVV10": 0.49, "r²SCAN": 0.48, "PBEsol": 0.49, "LDA": 0.49, "methods_agree_on_the_sign": "yes"}, "the wurtzite phase's d33 with its plane clamped, in pm/V": {"r²SCAN+rVV10": 2.04, "r²SCAN": 2.0, "PBEsol": 2.34, "LDA": 2.29, "methods_agree_on_the_sign": "yes"}, "the wurtzite phase's thickness coupling kt², in %": {"r²SCAN+rVV10": 5.2, "r²SCAN": 5.0, "PBEsol": 5.6, "LDA": 5.8, "methods_agree_on_the_sign": "yes"}, "the wurtzite phase's C33, in GPa": {"r²SCAN+rVV10": -58, "r²SCAN": -55, "PBEsol": -57, "LDA": -62, "methods_agree_on_the_sign": "yes"}}, "r²SCAN+rVV10_structure_of_the_wurtzite_phase": {"cell_A": [[9.367, 0.0, 0.0], [0.0, 10.817, 0.0], [0.0, 0.0, 9.695]], "fractional_positions": {"Al": "0.0008 0.9978 0.0002; 0.1684 0.2501 0.9998; 0.9994 0.1670 0.2495; 0.1733 0.4176 0.2550; 0.0046 0.0010 0.4998; 0.1722 0.2471 0.5002; 0.9998 0.1660 0.7510; 0.1723 0.4155 0.7427; 0.0015 0.4994 0.9999; 0.1693 0.7503 0.9992; 0.9973 0.6663 0.2497; 0.1727 0.9176 0.2556; 0.0060 0.5021 0.5006; 0.1736 0.7467 0.5006; 0.9989 0.6670 0.7508; 0.1697 0.9164 0.7430; 0.3341 0.9995 0.9981; 0.4986 0.2537 0.9931; 0.3366 0.1630 0.2535; 0.4962 0.4234 0.2526; 0.4943 0.2543 0.5043; 0.3352 0.1698 0.7447; 0.3343 0.4995 0.9919; 0.5023 0.7483 0.0039; 0.3378 0.6595 0.2545; 0.4989 0.9153 0.2549; 0.4959 0.7476 0.4940; 0.3388 0.6611 0.7434; 0.4988 0.9161 0.7436; 0.6646 0.0002 0.9997; 0.8327 0.2515 0.0009; 0.6646 0.1702 0.2498; 0.8307 0.4235 0.2511; 0.6600 0.0038 0.5002; 0.8332 0.2525 0.5002; 0.6651 0.1725 0.7503; 0.8279 0.4172 0.7494; 0.6627 0.5035 0.9988; 0.8278 0.7474 0.0046; 0.8281 0.9136 0.2511; 0.6560 0.5011 0.4983; 0.8308 0.7492 0.4943; 0.6615 0.6628 0.7488; 0.8307 0.9152 0.7488", "B": "0.3354 0.9993 0.5074; 0.5010 0.4169 0.7492; 0.3414 0.4943 0.5092; 0.6644 0.6667 0.2574", "N": "0.0001 0.9959 0.1970; 0.1696 0.2494 0.1970; 0.0010 0.1691 0.4437; 0.1881 0.4224 0.4535; 0.9992 0.9985 0.6938; 0.1660 0.2483 0.6929; 0.9998 0.1663 0.9466; 0.1674 0.4163 0.9384; 0.0034 0.4987 0.1965; 0.1706 0.7499 0.1970; 0.0023 0.6697 0.4432; 0.1874 0.9230 0.4524; 0.9996 0.5000 0.6945; 0.1690 0.7465 0.6941; 0.9988 0.6680 0.9474; 0.1685 0.9169 0.9391; 0.3360 0.9985 0.1902; 0.4993 0.2563 0.1913; 0.3362 0.1483 0.4514; 0.4788 0.4237 0.4463; 0.3355 0.0023 0.6742; 0.5002 0.2698 0.6993; 0.3339 0.1654 0.9396; 0.4991 0.4190 0.9194; 0.3337 0.4992 0.1845; 0.5160 0.7416 0.2040; 0.3345 0.6445 0.4516; 0.4805 0.9236 0.4506; 0.3515 0.4902 0.6807; 0.5014 0.7494 0.6874; 0.3356 0.6665 0.9400; 0.4990 0.9148 0.9405; 0.6639 0.0014 0.1960; 0.8319 0.2540 0.1955; 0.6627 0.1722 0.4451; 0.8316 0.4209 0.4462; 0.6647 0.0040 0.6941; 0.8340 0.2508 0.6946; 0.6661 0.1677 0.9445; 0.8309 0.4188 0.9455; 0.6628 0.5180 0.1993; 0.8139 0.7402 0.2017; 0.6640 0.6673 0.4245; 0.8312 0.9188 0.4452; 0.6474 0.4916 0.6952; 0.8290 0.7462 0.6899; 0.6650 0.6670 0.9401; 0.8320 0.9147 0.9456"}}, "run_times": ["one phase's search with PET-MAD, and its r²SCAN+rVV10 relaxations in our DFT code (96 atoms): 126 s on 4 vCPUs (AMD EPYC).", "one phase's search with PET-MAD, and its r²SCAN+rVV10 relaxations in our DFT code (96 atoms): 102 s on 8 vCPUs (AMD EPYC).", "one phase's r²SCAN+rVV10 relaxations in our DFT code as a clamped film, with starts and steps from PET-MAD (96 atoms): 137 s on 4 vCPUs (AMD EPYC).", "r²SCAN+rVV10 relaxations and responses to fields and strains, for 1 phase, in our DFT code (96 atoms): 714 s on 8 vCPUs (AMD EPYC).", "the phases relaxed again in r²SCAN, in our DFT code, with steps from PET-MAD (96 atoms): 86 s on 4 vCPUs (AMD EPYC).", "r²SCAN relaxations and responses to fields and strains, for 1 phase, in our DFT code (96 atoms): 488 s on 8 vCPUs (AMD EPYC).", "the phases relaxed again in PBEsol, in our DFT code, with steps from PET-MAD (96 atoms): 55 s on 4 vCPUs (AMD EPYC).", "PBEsol relaxations and responses to fields and strains, for 1 phase, in our DFT code (96 atoms): 477 s on 8 vCPUs (AMD EPYC).", "the phases relaxed again in LDA, in our DFT code, with steps from PET-MAD (96 atoms): 62 s on 4 vCPUs (AMD EPYC).", "LDA relaxations and responses to fields and strains, for 1 phase, in our DFT code (96 atoms): 276 s on 8 vCPUs (AMD EPYC).", "HSE06 single points in our DFT code, with a search for lower electronic states (96 atoms): 10 s on one H200."]}